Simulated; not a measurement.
{"fragment": "H", "formula": "H", "covered_by": "F*, 21 in the cell, or 13.7 a nm²", "face": "NbSi₂(10-12)", "about": "Part of a network of reactions for the thermal atomic layer deposition of NbSi2 on itself. The slab was cut from the crystal at rev-vdW-DF2's lattice (a = 4.810, c = 6.607 Å), and is 7.6 Å thick, with its lowest 52% of atoms held and Si outermost. In rev-vdW-DF2 it had the lowest surface energy, by only 1 to 3%, of 24 endings of 6 low-index faces that aren't polar, each in its smallest cell, at chemical potentials midway between those of the film's equilibria with its two neighbouring solids. In rev-vdW-DF2's tests of this slab with Cl, CO and an adatom, a finer k-mesh than the energies' moved an energy of adsorption by up to 0.006 eV (0.5%), a wider cell (where the site was the same) by 0.01 eV (1.0%), and more held layers by 0.03 eV (2.5%), where the percentages are of those energies' mean size.", "method": "Plane-wave PAW DFT in our DFT code. rev-vdW-DF2 made the structures and vibrations, from starts that learned potentials proposed, and r²SCAN+rVV10, optB88-vdW and RPBE are single points on those structures. optB88-vdW is close kin to rev-vdW-DF2, so their agreement shows little. RPBE has no dispersion, so it binds large fragments too weakly, to the slab and to each other. A star marks what is adsorbed. Energies are electronic, with no zero-point energy unless they say so. PET-MAD ran with D3 dispersion. The slab is Nb27Si60, with its lowest 45 atoms held, in a cell of 1.53 nm² by 22.5 Å, with a dipole correction. Its k-mesh is 2×2 shifted for structures and 3×3 shifted for energies, which are extrapolated from a Gaussian smearing of 0.2 eV. Each energy had a search for lower electronic states. rev-vdW-DF2's also tested for a magnet, and the other methods have spin only where it found one. In a bond or a structure the slab's atoms are marked (s) and the layer's (l), and z is from the slab's highest atom under the layer alone. Atoms count as bonded within 1.22 times the sum of their covalent radii plus 0.1 Å, and hollows of different stacking aren't told apart. Wavenumbers are with the slab held still, so by the reduced mass the stretch of a bond to one of its atoms is too low, by up to about half where that atom is much the lighter. The layer is held still too, so the stretch of a heavy atom's bond to one of its light atoms can be several times too low. The layer's copies are spectators, and whatever the equation names is added to them. Every structure has that same count, which stay whole on the slab but are arranged anew, and its energy is taken against the layer alone, as its own search arranged it, which needn't be the lowest way. What is added can squeeze the spectators into the rest of a small cell, which can cost more than on a wide face at this coverage. Only a metal atom that is added, bare or in a complex, may bond to spectators, and not if one of its ligands is their like. Any other bond to one counts as another species, and so as another step. Whether such a layer would form, or last at a process's temperature, isn't tested here.", "the_layer_alone_in_rev-vdW-DF2": {"copies_by_their_bonds": {"F to 1 Nb and 1 Si": 10, "F to 1 Si": 10, "F to 2 Nb": 1}, "it_rebuilds_the_face": "It moves atoms of the slab by up to about 1.6 Å."}, "known_errors": ["Against 9 binding energies of H, O and small molecules on Ru, Rh and Ir, derived from measurements, the mean absolute error was 0.33 eV (29% of the mean size) in rev-vdW-DF2, 0.49 (43%) in r²SCAN+rVV10, 0.33 (29%) in optB88-vdW and 0.29 (25%) in RPBE. In rev-vdW-DF2, all of them were too strong. RPBE's error is mostly that of NH₃ and two alkanes, which it binds too weakly or not at all. In rev-vdW-DF2, 7 differences between them of over 0.2 eV (0.61 on average) were 25% off, and 100% had the right sign. So rev-vdW-DF2 missed our pass mark (0.2 eV and 25%, with differences under 50% off and 85% right in sign). Trends between faces are barely tested. No measured case had a halogen, a precursor or a large ligand, or was on Mo or a compound.", "That check is of clean faces. Among spectators only two values were checked, water's binding among O on Ru and CO's barrier to burning among O on Rh (with 0.44 of a layer, against the measured 0.5), and the mean absolute error was 0.18 eV (20% of the mean size) in rev-vdW-DF2, 0.33 (37%) in r²SCAN+rVV10, 0.18 (21%) in optB88-vdW and 0.27 (30%) in RPBE. These are too few for a pass.", "A lower arrangement may exist. A fragment that is no step's reactant has seldom had such a start.", "Of 161 random states and tops on covered faces, a search twice as long from another seed found one lower by over 0.1 eV for 29 (18%), by 1.12 eV at most, and only a higher one for 25. It found one for 1 of the 2 that had none.", "In 14 random cases with no spin in the narrower cells, VASP's r²SCAN+rVV10 gave the saddles' heights over their two ends within 0.008 eV of this program's on average (1.0% of their mean size), and 0.04 eV at worst."], "search": "The learned potential PET-MAD relaxed 118 starts, and then 64 changes to the lowest. Some were set aside, as one of the slab's atoms left its site (7 starts); a spectator rose out of contact with the slab (1 start); it bonded to a spectator (1 start). Another learned potential relaxed the lowest again. DFT relaxed 5 of the proposed structures.", "reaction": "0.5 H2(g) → H*", "its_energy_eV": {"covered": {"rev-vdW-DF2": -0.27, "r²SCAN+rVV10": -0.39, "optB88-vdW": -0.31, "RPBE": -0.11, "range": "0.28 eV, 104% of their mean size (0.12 eV without RPBE)", "signs": "agree"}, "clean": {"rev-vdW-DF2": -0.45, "r²SCAN+rVV10": -0.54, "optB88-vdW": -0.42, "RPBE": -0.32}}, "rise_from_the_clean_face_eV": {"rev-vdW-DF2": 0.18, "r²SCAN+rVV10": 0.16, "optB88-vdW": 0.11, "RPBE": 0.21, "range": "0.10 eV, 61% of their mean size (0.07 eV without RPBE)", "signs": "agree"}, "in_rev-vdW-DF2": {"bonded": "H to 1 Nb and 1 Si", "bonded_on_the_clean_face": "H to 1 Nb and 1 Si", "bonds_to_the_slab_Å": {"H1–Si(s)": [1.57], "H1–Nb(s)": [1.94]}, "bader_charge_e": -0.61, "work_function_eV": {"the_layer_alone": 6.45, "with_it": 6.39}, "wavenumbers_cm-1": "588 1269 1830", "to_the_nearest_spectators_Å": ["H1–F(l) 2.15", "H1–F(l) 2.35", "H1–F(l) 2.44"], "structure_Å": "H1 0.00 0.00 -0.17; Nb(s) -0.94 -0.87 -1.62; Si(s) -0.51 1.48 -0.18; F(l) -0.04 -2.15 -0.10; F(l) 1.03 2.10 0.07; F(l) -1.03 1.63 1.33"}, "notes_on_the_results": {"doubts": ["H*, with the layer, moves an atom of the slab by about 1.63 Å, so it doesn't simply lie on the face as that was cut."]}, "run_times": ["a search for a fragment's layers with the learned potential PET-MAD (123 atoms): 4,929 s on 16 vCPUs (AMD EPYC).", "anneals by molecular dynamics, and relaxations with a learned potential, and not DFT (108 atoms): 101 s on one shared H100.", "relaxations with a learned potential, and not DFT, 2 runs (108 to 109 atoms): 2 to 3 s each on one shared H100.", "rev-vdW-DF2 relaxation of a slab in our DFT code, 10 runs (108 to 109 atoms): 69 to 267 s each on 16 vCPUs (AMD EPYC, Intel Xeon).", "rev-vdW-DF2 single point on a slab in our DFT code, with a search for lower electronic states, 3 runs (108 to 109 atoms): 41 to 438 s each on 16 vCPUs (AMD EPYC, Intel Xeon).", "a search for a fragment's poses with the learned potential PET-MAD (88 atoms): 64 s on 16 vCPUs (AMD EPYC).", "a search for a fragment's poses among spectators with the learned potential PET-MAD (109 atoms): 816 s on 16 vCPUs (AMD EPYC).", "r²SCAN+rVV10 single point on a slab in our DFT code, with a search for lower electronic states, 2 runs (108 to 109 atoms): 122 to 415 s each on 16 vCPUs (AMD EPYC, Intel Xeon).", "optB88-vdW single point on a slab in our DFT code, with a search for lower electronic states, 2 runs (108 to 109 atoms): 42 to 184 s each on 16 vCPUs (AMD EPYC, Intel Xeon).", "RPBE single point on a slab in our DFT code, with a search for lower electronic states, 2 runs (108 to 109 atoms): 35 to 48 s each on 16 vCPUs (AMD EPYC).", "rev-vdW-DF2 force constants of an adsorbate by finite differences in our DFT code (109 atoms): 181 s on 16 vCPUs (Intel Xeon)."]}